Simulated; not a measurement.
{"material": "amorphous SiO₂/largely crystalline HfO₂ with an oxide layer of 50% Ca and 50% Sc", "family": "dipole layers between amorphous silica and largely crystalline hafnia", "design": {"dopant": "Sc", "codopant": "Ca", "share": 50}, "added_cations_1e14_per_cm2": {"Ca": 3.63, "Sc": 3.63}, "method": "Learned potentials made this structure. NEP89 quenched the two films, and PET-MAD relaxed them, and then, with every mass set to 25 u, melted the middle of the stack at 5000 K, held it at 3200 K for 4.5 ps, cooled it to 1400 K in 9 ps and then to 100 K, and relaxed it. r²SCAN at 500 eV (PAW, Γ point, dipole correction) then relaxed it for up to 12 steps, towards 0.12 eV/Å. Atoms tagged 0 stayed where the potentials put them, and those tagged 2 moved as one body. The undoped stacks' and crystalline oxides' values were calculated beforehand in the DFT code, with the same PAW files. A threshold shift is the vacuum step of a blank, which is the same stack with a layer of HfO₂, less this stack's.", "check_against_measurements": "This method missed its check: for six elements, differences between mean shifts were 0.32 V off, where 0.25 was allowed and predicting no change gives 0.44. That supports a large change's direction, and not its size. The other quantities are unchecked. No measured shift was compared for Ca. Measured with Sc alone, in other stacks: −0.05 V for a whole film of its oxide, with fixed charge taken out (Adachi et al., ECS Transactions 11(4), 157, 2007).", "limits": "There is no silicon channel, gate metal or fixed charge, and the layer was put at the interface by hand. The potentials have no explicit long-range electrostatics. PET-MAD's energies favour large dipoles more than r²SCAN's do, so it probably exaggerates differences between layers. The slab's free faces can set its gap. The melt's height is fixed by an assumed volume for each oxide, which the added thickness mostly repeats.", "note": "This is one small glass. Its step scatters from glass to glass by 0.6 to 1.2 V, depending on the layer, so only the mean of many is a prediction. A state's shares are as the DFT code divides it among the atoms, and another division would give other shares.", "zero_of_the_shifts": "The blank only adds HfO₂ to HfO₂, which should shift nothing, yet its vacuum step lies 0.26 ± 0.05 V from that of the stack with no layer, for an unknown cause. So the zero of these shifts is unsure by about that much, and those from the blank were mostly more negative than the measured ones.", "threshold_shift_of_all_cells_V": {"mean": -0.496, "standard_error": 0.076, "cells": 128, "mean_from_the_stack_with_no_layer": -0.231}, "r2SCAN": {"vacuum_step_hafnia_less_silica_eV": -0.531, "slab_gap_eV": 3.979, "highest_filled_state_shares": {"Si": 0.0, "O": 0.96, "Hf": 0.04, "Ca": 0.0, "Sc": 0.0}, "lowest_empty_state_shares": {"Si": 0.05, "O": 0.42, "Hf": 0.12, "Ca": 0.03, "Sc": 0.38}, "threshold_shift_V": -0.09, "largest_force_left_eV_per_angstrom": 0.101, "dopants": {"Ca": {"effective_coordination_number": 5.26, "oxygen_bond_angstrom": 2.374, "share_of_its_oxygens_on_Si": 0.55, "share_of_its_oxygens_on_Hf": 0.6}, "Sc": {"effective_coordination_number": 4.05, "oxygen_bond_angstrom": 2.026, "share_of_its_oxygens_on_Si": 0.56, "share_of_its_oxygens_on_Hf": 0.56}}, "Si_O_Si_bridges": 40, "oxygens_on_one_Si": 16, "O_O_bonds": 0}, "structure_from_the_learned_potentials": {"cell_angstrom": [10.5, 10.5, 29.0], "elements": "Si O O Si Si O O O O Si O O O Si O Si O Si O O O O Si O Si Si Si Si O O Si O O O Si Si Si Si O O O O Si O O O Si O O O O O O O O Si O O O O O O O O O Si O Si O Si O Si O O O Hf O O Hf O Hf Hf Hf O O Hf Hf O Hf O O O Hf O Hf O O O O O Hf Hf O O Hf O Hf O O O O O O Hf Hf O O Hf O O O O O Hf O Hf O O O Hf O Hf O O O Hf Hf O O Hf O O O O O Ca Ca O O Ca Sc O O Sc O O Sc O Sc Ca O O", "tags": "011110101110101011011100011100110011010010000101001111111101111000100001212211212121211222211211112122212211112111122122121122222212211212112121111111111111111111", "positions_angstrom": [[6.169, 8.598, 8.559], [8.083, 7.675, 16.088], [9.851, 3.219, 9.64], [9.075, 0.822, 11.668], [9.133, 6.416, 11.965], [3.147, 6.063, 6.8], [1.199, 3.701, 11.372], [7.966, 6.501, 6.056], [5.479, 7.894, 9.839], [6.432, 10.168, 13.027], [5.499, 6.208, 12.114], [3.481, 0.656, 8.22], [9.185, 4.788, 11.597], [1.668, 5.991, 7.49], [6.123, 8.775, 12.193], [1.436, 3.488, 6.191], [2.577, 6.622, 13.538], [3.063, 8.081, 13.151], [7.749, 8.847, 8.75], [9.503, 3.824, 17.778], [5.2, 1.163, 10.25], [3.592, 7.961, 11.546], [9.06, 3.06, 6.536], [9.16, 4.525, 7.181], [2.323, 1.757, 8.407], [10.099, 3.559, 11.175], [4.762, 4.716, 12.26], [2.698, 3.496, 10.832], [2.502, 4.258, 5.178], [5.231, 5.897, 5.4], [8.94, 7.944, 9.423], [0.209, 6.797, 12.05], [0.892, 1.212, 8.929], [1.892, 6.64, 8.97], [5.203, 7.69, 11.386], [0.854, 10.3, 13.307], [6.396, 6.218, 6.544], [0.902, 9.475, 16.031], [6.425, 4.864, 7.481], [9.197, 1.808, 7.57], [6.786, 9.714, 14.529], [5.918, 7.503, 7.399], [6.14, 3.351, 6.904], [2.119, 2.193, 6.855], [5.834, 2.175, 7.974], [2.858, 2.964, 9.34], [3.899, 4.96, 5.827], [3.814, 8.013, 17.237], [10.445, 3.09, 5.596], [4.702, 3.563, 6.155], [1.854, 5.893, 19.404], [3.384, 2.327, 11.802], [3.217, 2.368, 15.744], [10.226, 10.342, 12.157], [4.222, 8.658, 14.042], [4.994, 1.917, 11.66], [3.585, 4.81, 11.107], [8.993, 0.799, 10.054], [7.493, 2.953, 6.021], [5.723, 3.398, 11.78], [8.36, 7.253, 10.802], [10.36, 8.613, 9.785], [1.779, 9.048, 12.813], [9.209, 6.753, 8.388], [0.376, 6.528, 6.569], [5.028, 0.92, 8.638], [7.678, 0.418, 12.309], [9.854, 1.72, 9.052], [5.696, 10.062, 8.138], [9.309, 6.097, 6.939], [1.32, 4.409, 7.55], [4.947, 6.839, 17.355], [7.329, 10.207, 22.005], [9.638, 5.31, 15.527], [2.076, 2.471, 23.77], [5.58, 3.843, 22.295], [9.436, 2.486, 15.466], [6.059, 7.045, 18.49], [3.831, 6.426, 23.398], [7.25, 0.836, 16.732], [2.079, 3.841, 22.297], [7.284, 8.07, 19.645], [9.079, 9.093, 22.298], [5.931, 9.49, 20.103], [5.582, 5.281, 23.821], [6.42, 0.486, 18.648], [0.103, 6.821, 19.871], [7.328, 7.681, 21.813], [0.331, 6.428, 23.398], [0.326, 7.68, 21.813], [9.079, 7.722, 23.771], [8.48, 6.263, 19.374], [2.893, 1.524, 17.635], [5.581, 0.031, 23.82], [0.364, 3.709, 16.175], [7.609, 9.377, 18.143], [9.212, 3.846, 20.267], [9.462, 1.14, 19.352], [2.076, 7.721, 23.773], [2.177, 10.37, 16.409], [2.078, 9.092, 22.299], [7.331, 6.428, 23.397], [3.824, 7.68, 21.814], [1.307, 7.922, 15.848], [0.33, 1.178, 23.395], [0.329, 10.206, 22.007], [0.076, 10.04, 19.103], [3.92, 5.655, 17.893], [6.826, 3.421, 15.232], [1.973, 3.542, 20.238], [0.326, 2.429, 21.811], [3.994, 3.034, 18.322], [1.264, 2.768, 17.673], [0.216, 2.673, 19.468], [7.406, 4.282, 19.462], [9.079, 0.031, 23.821], [3.823, 2.429, 21.812], [7.869, 2.763, 16.728], [0.331, 4.957, 22.008], [2.08, 0.03, 23.822], [1.294, 8.379, 19.312], [5.577, 2.473, 23.766], [10.435, 6.768, 17.847], [2.073, 6.86, 17.575], [2.082, 5.28, 23.822], [3.83, 1.179, 23.396], [9.077, 2.473, 23.767], [3.83, 4.956, 22.007], [5.577, 7.722, 23.769], [9.08, 3.843, 22.295], [7.028, 2.42, 18.747], [7.33, 1.179, 23.394], [3.829, 10.205, 22.008], [1.603, 0.818, 19.185], [5.547, 4.394, 20.201], [5.579, 9.093, 22.296], [3.604, 4.474, 19.543], [7.325, 2.432, 21.81], [4.664, 0.435, 17.812], [8.687, 6.094, 17.098], [9.081, 5.281, 23.821], [9.256, 8.728, 20.155], [7.33, 4.958, 22.005], [5.464, 6.374, 15.924], [5.27, 0.833, 12.849], [4.36, 9.784, 15.872], [8.463, 3.971, 13.844], [1.053, 4.027, 14.208], [10.204, 9.728, 17.132], [4.804, 4.139, 16.006], [8.246, 9.649, 16.205], [9.464, 2.364, 12.119], [7.162, 4.723, 17.516], [1.344, 7.647, 10.565], [1.673, 1.118, 13.529], [8.312, 6.352, 13.322], [1.0, 6.098, 14.504], [0.052, 9.877, 14.682], [2.607, 2.798, 13.94], [6.561, 7.337, 14.294], [4.2, 4.272, 13.688], [1.759, 5.376, 16.284]]}, "structure_after_r2SCAN": {"cell_angstrom": [10.5, 10.5, 29.0], "elements": "Si O O Si Si O O O O Si O O O Si O Si O Si O O O O Si O Si Si Si Si O O Si O O O Si Si Si Si O O O O Si O O O Si O O O O O O O O Si O O O O O O O O O Si O Si O Si O Si O O O Hf O O Hf O Hf Hf Hf O O Hf Hf O Hf O O O Hf O Hf O O O O O Hf Hf O O Hf O Hf O O O O O O Hf Hf O O Hf O O O O O Hf O Hf O O O Hf O Hf O O O Hf Hf O O Hf O O O O O Ca Ca O O Ca Sc O O Sc O O Sc O Sc Ca O O", "tags": "011110101110101011011100011100110011010010000101001111111101111000100001212211212121211222211211112122212211112111122122121122222212211212112121111111111111111111", "positions_angstrom": [[6.169, 8.598, 8.559], [8.03, 7.964, 16.241], [9.871, 3.228, 9.65], [9.049, 0.889, 11.672], [9.245, 6.538, 11.946], [3.147, 6.063, 6.8], [1.182, 3.702, 11.44], [7.966, 6.501, 6.056], [5.46, 7.964, 9.876], [6.42, 10.219, 13.058], [5.509, 6.229, 12.1], [3.481, 0.656, 8.22], [9.246, 4.898, 11.623], [1.668, 5.991, 7.49], [6.137, 8.788, 12.268], [1.436, 3.488, 6.191], [2.428, 6.917, 13.779], [3.055, 8.273, 13.25], [7.749, 8.847, 8.75], [9.363, 4.054, 17.976], [5.175, 1.192, 10.25], [3.594, 8.0, 11.655], [9.06, 3.06, 6.536], [9.16, 4.525, 7.181], [2.323, 1.757, 8.407], [10.074, 3.612, 11.188], [4.73, 4.762, 12.251], [2.669, 3.507, 10.846], [2.502, 4.258, 5.178], [5.231, 5.897, 5.4], [8.965, 7.976, 9.4], [0.306, 6.945, 11.883], [0.892, 1.212, 8.929], [1.892, 6.64, 8.97], [5.203, 7.731, 11.436], [0.865, 10.534, 13.329], [6.396, 6.218, 6.544], [0.815, 9.799, 16.104], [6.425, 4.864, 7.481], [9.197, 1.808, 7.57], [6.799, 9.86, 14.579], [5.918, 7.503, 7.399], [6.14, 3.351, 6.904], [2.119, 2.193, 6.855], [5.834, 2.175, 7.974], [2.816, 2.975, 9.347], [3.899, 4.96, 5.827], [3.744, 8.319, 17.312], [10.445, 3.09, 5.596], [4.702, 3.563, 6.155], [1.801, 6.222, 19.611], [3.352, 2.345, 11.802], [2.938, 2.788, 15.844], [10.27, 10.487, 12.142], [4.251, 8.846, 14.102], [4.952, 1.95, 11.666], [3.55, 4.834, 11.097], [8.966, 0.834, 10.056], [7.493, 2.953, 6.021], [5.672, 3.432, 11.809], [8.397, 7.32, 10.798], [10.374, 8.693, 9.677], [1.883, 9.355, 12.866], [9.209, 6.753, 8.388], [0.376, 6.528, 6.569], [5.028, 0.92, 8.638], [7.678, 0.409, 12.302], [9.854, 1.72, 9.052], [5.696, 10.062, 8.138], [9.309, 6.097, 6.939], [1.32, 4.409, 7.55], [4.891, 7.159, 17.448], [7.32, 10.622, 22.176], [9.511, 5.586, 15.78], [2.066, 2.887, 23.941], [5.57, 4.258, 22.466], [9.392, 2.735, 15.68], [6.054, 7.478, 18.507], [3.822, 6.842, 23.569], [7.091, 1.126, 16.792], [2.07, 4.257, 22.468], [7.244, 8.412, 19.8], [9.069, 9.508, 22.469], [5.891, 9.843, 20.251], [5.572, 5.696, 23.992], [6.29, 0.77, 18.734], [0.018, 7.12, 20.056], [7.318, 8.096, 21.984], [0.322, 6.843, 23.569], [0.317, 8.095, 21.984], [9.069, 8.138, 23.942], [8.354, 6.578, 19.568], [2.786, 1.833, 17.717], [5.571, 0.447, 23.991], [0.283, 4.017, 16.421], [7.614, 9.744, 18.309], [9.246, 4.257, 20.439], [9.45, 1.449, 19.63], [2.067, 8.137, 23.944], [2.102, 10.698, 16.437], [2.069, 9.507, 22.47], [7.321, 6.843, 23.568], [3.814, 8.095, 21.985], [1.165, 8.224, 16.087], [0.32, 1.594, 23.566], [0.32, 10.621, 22.178], [-0.025, 10.35, 19.165], [3.88, 6.009, 18.073], [6.824, 3.789, 15.313], [1.974, 3.861, 20.412], [0.316, 2.845, 21.982], [3.94, 3.339, 18.394], [1.211, 3.134, 17.927], [0.19, 2.987, 19.712], [7.39, 4.492, 19.628], [9.07, 0.446, 23.992], [3.813, 2.845, 21.983], [7.772, 3.05, 16.838], [0.321, 5.372, 22.179], [2.07, 0.446, 23.993], [1.185, 8.666, 19.312], [5.567, 2.888, 23.937], [10.334, 6.961, 18.057], [2.003, 7.2, 17.798], [2.072, 5.695, 23.994], [3.82, 1.594, 23.567], [9.067, 2.888, 23.938], [3.82, 5.372, 22.178], [5.567, 8.138, 23.94], [9.07, 4.259, 22.466], [6.978, 2.643, 18.904], [7.32, 1.595, 23.565], [3.819, 10.621, 22.179], [1.554, 1.054, 19.253], [5.526, 4.69, 20.347], [5.569, 9.509, 22.468], [3.59, 4.75, 19.667], [7.315, 2.847, 21.982], [4.544, 0.731, 17.852], [8.548, 6.393, 17.322], [9.071, 5.697, 23.992], [9.226, 9.04, 20.3], [7.321, 5.374, 22.176], [5.398, 6.646, 16.023], [5.267, 0.878, 12.849], [4.276, 10.033, 15.917], [8.632, 4.194, 13.989], [0.821, 4.354, 14.367], [10.104, 10.15, 17.166], [4.711, 4.443, 16.048], [8.136, 9.942, 16.32], [9.369, 2.45, 12.118], [7.05, 4.981, 17.708], [1.396, 7.779, 10.478], [1.547, 1.43, 13.566], [8.549, 6.565, 13.383], [0.858, 6.428, 14.789], [0.049, 10.077, 14.683], [2.386, 3.148, 14.004], [6.674, 7.469, 14.405], [4.1, 4.417, 13.682], [1.655, 5.678, 16.49]]}, "run_times": ["melt and quench of 2 cells with the learned potential PET-MAD, 64 runs (162 atoms): 2,606 to 8,072 s each on 4 vCPUs (AMD EPYC, Intel Xeon).", "r²SCAN relaxation, 128 runs (162 atoms): 84 to 991 s each on 16 vCPUs (AMD EPYC, Intel Xeon).", "HSE06 single point, 4 runs (162 atoms): 425 to 813 s each on 16 vCPUs (AMD EPYC, Intel Xeon)."]}